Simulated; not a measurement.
{"formula": "MgIn2S4", "space_group": "Imma", "property": "a first look at the mean thermal expansion and, from orthorhombic up, each axis's", "method": {"name": "quasi-harmonic phonons in a learned potential, starting from the crystal as relaxed in r²SCAN", "program": "the learned potential PET-OMat", "settings": {"potential": "PET-OMat"}, "run_in": "PET-OMat", "by_quantity": ["bulk modulus: PET-OMat, Reuss's bound at 300 K, on a structure that the potential relaxed and DFT didn't", "Grüneisen parameter: PET-OMat, quasi-harmonic to first order, on a structure that the potential relaxed and DFT didn't, at 300 K", "heat capacity: PET-OMat, quasi-harmonic to first order, at constant pressure, on a structure that the potential relaxed and DFT didn't, at 300 K", "linear thermal expansion: PET-OMat, quasi-harmonic to first order, on a structure that the potential relaxed and DFT didn't, at 300 K; a mean over directions", "mean linear thermal expansion: PET-OMat, quasi-harmonic to first order, on a structure that the potential relaxed and DFT didn't; a mean over directions"], "in_general": "The potential, not DFT, relaxes the crystal, whose phonons are calculated with it pulled and pushed. Grüneisen's relation gives the expansion, at the volume of 0 K. A potential's phonons can change erratically with strain. Which axis expands most is often wrong. The potential gives the forces and stresses. Our own scripts relax the crystal and take its compliance and force constants by finite differences, phonopy interpolates those, and the scripts sum over the modes.", "caveats": ["This first-order formula was chosen here over the full quasi-harmonic one because it matched measured expansions better, and this crystal may have been among those compared.", "The real crystal is a cubic spinel that is mostly inverse, with Mg and In mixed on the octahedral sites. This is an ordered model of the wholly inverse one, in Imma, whose a and b axes lie at 45° to the cube's."]}, "caution": "Some of these results are doubtful; see the notes after them.", "values": {"mean_linear_thermal_expansion_at_300_K_by_a_learned_potential_in_10⁻⁶/K": 11.8, "mean_linear_thermal_expansion_from_300_to_1000_K_by_a_learned_potential_in_10⁻⁶/K": 12.7, "mean_Grüneisen_parameter_at_300_K_by_a_learned_potential": 1.33, "thermal_pressure_coefficient_at_300_K_by_a_learned_potential_in_MPa/K": 2.21, "Reuss_bulk_modulus_at_300_K_by_a_learned_potential_in_GPa": "61.2 (and 63.4 at 0 K without vibrations)", "heat_capacity_at_constant_pressure_at_300_K_by_a_learned_potential_in_J/(K·mol_of_atoms)": 23.3, "thermal_expansion_along_a_at_300_K_by_a_learned_potential_in_10⁻⁶/K": 9.7, "thermal_expansion_along_b_at_300_K_by_a_learned_potential_in_10⁻⁶/K": 7.9, "thermal_expansion_along_c_at_300_K_by_a_learned_potential_in_10⁻⁶/K": 17.8}, "structure": {"cell": {"a": 7.662, "b": 7.579, "c": 10.729}, "sites": [["Mg", "4a", 0, 0, 0], ["In", "4c", 0.25, 0.25, 0.25], ["In", "4e", 0, 0.25, 0.6152], ["S", "8h", 0, 0.0121, 0.2417], ["S", "8i", 0.2283, 0.25, 0.0083]], "relaxed_in": "r²SCAN", "starting_structure": "a guess, made by putting its elements into the structure of NiFe2O4 from the Materials Project"}, "notes_on_the_results": {"notes": ["Thermal expansion, quasi-harmonic to first order, in the learned potential PET-OMat, which learned PBE. The potential itself relaxed the crystal, to 22.78 Å³ per atom, and every value here is for that structure, which DFT didn't relax. The phonons are on a dense mesh, with the crystal pulled and pushed a little. The axes are those of its cell in Imma, with a = 7.72, b = 7.65 and c = 10.81 Å. The values along them are very unsure: the length of our pulls alone can part two equivalent directions by 10 × 10⁻⁶/K, as it did when hcp Zr was treated as orthorhombic. It leaves out electrons, spins, defects, melting and other changes of phase, and any anharmonicity beyond the modes' shift with strain.", "At 300 K the mean linear coefficient is 11.8 × 10⁻⁶/K: 9.7 along a, 7.9 along b and 17.8 along c. The mean coefficient is 6.1 at 100 K, 10.5 at 200 K, 12.3 at 400 K, 12.6 at 500 K, 12.8 at 700 K and 13.0 at 1000 K, and averages 12.7 from 300 to 1000 K. The modes and the stiffness are kept as at 0 K, so a real crystal's coefficient usually rises further when hot.", "At 300 K the coefficient is the mean Grüneisen parameter, 1.33, times the heat capacity, 1.67 J/(K cm³), over three times the bulk modulus, 62.4 GPa by Reuss's bound, all at the volume that zero-point motion gives at 0 K. The first two multiply to the thermal pressure coefficient, by which the pressure rises at fixed volume: 2.21 MPa/K.", "The lowest third of the modes, at 85 cm⁻¹ on average and with 67% of their kinetic energy on In, have a Grüneisen parameter of 0.71, and add 2.3 × 10⁻⁶/K to the mean coefficient. For the middle third (203 cm⁻¹, 73% on S) those are 1.43 and 4.3, and for the highest (286 cm⁻¹, 76% on S) 1.92 and 5.3.", "If the cell were held, the thermal pressure would grow by 2.27 along a, 1.98 along b and 2.42 along c, in MPa/K. The compliances that turn that into strain, at the volume of 0 K, are S₁₁ = 12.7, S₂₂ = 15.0, S₃₃ = 23.1, S₁₂ = 0.56, S₁₃ = −8.38 and S₂₃ = −9.53 per TPa.", "Zero-point motion changes the static crystal's volume by +0.63%, and warming to 300 K by a further +0.67%. That takes the bulk modulus from the static crystal's 63.4 GPa to 61.2. The heat capacity at 300 K is 23.0 J/(K·mol of atoms) at constant volume, and 23.3 at constant pressure."], "on_the_method": {"caveats": ["The phonons are on a dense mesh, with the crystal pulled and pushed a little. The axes are those of its cell in Imma, with a = 7.72, b = 7.65 and c = 10.81 Å. The values along them are very unsure: the length of our pulls alone can part two equivalent directions by 10 × 10⁻⁶/K, as it did when hcp Zr was treated as orthorhombic. It leaves out electrons, spins, defects, melting and other changes of phase, and any anharmonicity beyond the modes' shift with strain."]}}, "run_times": {"this_calculation": ["The learned potential PET-OMat, relaxation (14 atoms): 10 s on 4 vCPUs (AMD EPYC).", "The learned potential PET-OMat, relaxation, and quasi-harmonic phonons in supercells (14-atom unit cell): 2.4 min on 4 vCPUs (AMD EPYC).", "Together these used 10 vCPU-minutes."]}}